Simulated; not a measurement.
{"formula": "SiO2", "space_group": "Cc", "property": "point defect", "of": {"defect": "N on O's site", "site": ["O", "4a", 0.4402, 0.4433, 0.0183]}, "method": {"name": "r²SCAN supercell at one k-point, searched from several starting structures in PBEsol, corrected for its size, and set against HSE06's band edges", "program": "VASP 6.6.1, with our DFT code for the band edges and the permittivity, and pydefect 0.10.1 for the correction", "known_error": "Twenty-four acceptors' levels were 0.26 eV from measured ones on average, and mostly too deep; formation energies were 0.5 eV off for Schottky and Frenkel pairs, nearly all in halides, and a like calculation of neutral oxygen vacancies was 0.8 eV off."}, "notes": ["Each charge's spin was chosen at a k-point that splits degenerate levels, and in PBEsol unless another came close there, so a higher one may be the true one. Only the nearest neighbours are listed, so longer bonds may be left out. HSE06 often makes so wide a gap too narrow, by a few tenths of an eV or, in the widest, by over 2 eV, so levels may lie further from one edge or both than is given, and one just inside the true gap may be missed. The edges' error also passes into the formation energies of charged states, and of those with a shallow or localised carrier.", "The remaining notes are on the crystal's structure and ground state.", "The gap in r²SCAN is typically 20 to 30% too narrow, by our tests."], "caution": "Some of these results are doubtful; see the notes after them.", "structure": {"cell": {"a": 5.053, "b": 8.613, "c": 8.282, "beta": 91.94}, "sites": [["Si", "4a", 0, 0.1262, 0], ["Si", "4a", 0.0026, 0.2096, 0.6257], ["O", "4a", 0.2995, 0.1562, 0.0661], ["O", "4a", 0.301, 0.2705, 0.6041], ["O", "4a", 0.4402, 0.4433, 0.0183], ["O", "4a", 0.4624, 0.328, 0.313]], "relaxed_in": "r²SCAN", "starting_structure": "a calculated one from the Materials Project"}, "values": {"host_band_gap_eV": 7.5, "stable_charges": [1, 0, -1], "transition_levels": [{"charges": "+1/0", "above_valence_band_eV": 1.27, "below_conduction_band_eV": 6.22}, {"charges": "0/-1", "above_valence_band_eV": 3.79, "below_conduction_band_eV": 3.71}], "formation_energy_with_fermi_level_at_valence_band_top_eV": {"+1": 1.3, "0": 2.57, "-1": 6.36}, "formation_energy_with_fermi_level_in_mid_gap_eV": 2.57, "growth_for_these_energies": {"favours_the_defect": "most", "chemical_potentials_from_elements_at_0_K_eV": {"N": -1.03, "O": -3.66}, "in_equilibrium_with": ["N₂ gas at 1000 K and 1 bar", "solid Si₂ON₂ from the Materials Project"]}, "unpaired_electrons": {"+1": 2, "0": 1, "-1": 0}, "capture_of_a_carrier": {"charge_before": -1, "captures": "hole", "zero_phonon_line_eV": 3.79, "relaxation_energy_eV": 1.3, "mean_phonon_energy_meV": 100, "huang_rhys_factor": 13.0, "classical_barrier_to_nonradiative_capture_eV": 1.19, "emission_peak_if_radiative_eV": 2.49, "emission_width_at_300_K_eV": 0.86}}, "ground_state": {"method": "r²SCAN", "program": "our DFT code", "energy_above_hull_meV_per_atom": 8, "magnetic_order": "none"}, "notes_on_the_results": {"notes": ["Charges from +1 to −1 were calculated, in a supercell of 48 atoms whose images lie 9.6 Å apart. There, at one mean-value k-point, away from Γ, VASP relaxed 13 defect structures with PBEsol, and then, with r²SCAN, the best at each charge that the defect held. A relaxation stops, often at its first step in the second functional, once it is predicted to gain under 4 meV more in the first or 8 meV in the second, and that gain is counted. One that runs out of steps may have up to 50 meV left. The size correction (after Kumagai and Oba) uses a static permittivity of 3.7 to 3.9 by axis. Of three sites it is on the one that is lowest at a charge of −1, by 0.00 and 0.02 eV in PBEsol. Its other charges were started only there, and on another site its levels may differ. Of the four sites that O has, only three were calculated.", "Aligned by the mean electrostatic potential, HSE06's valence-band top lies 0.88 eV below r²SCAN's, and its conduction-band bottom 0.27 eV above r²SCAN's, whose gap is 6.35 eV with the supercell's settings. Unless it is said below, a deep level stays put while those edges move, so its depth changes by that edge's shift.", "At a charge of −1, it has 2 Si at 1.62 Å, where O had 2 Si at 1.61 Å, and lies 0.3 Å off the site. At a charge of 0, with one unpaired electron and 81% of the atoms' spin on one N, it has 2 Si at 1.70 Å, where O had 2 Si at 1.61 Å. At a charge of +1, with two unpaired electrons and 75% of the atoms' spin on one N, it has 2 Si at 1.77 Å, where O had 2 Si at 1.61 Å.", "At a charge of −1 the defect can capture a hole from the valence-band top, which frees 3.79 eV. The atoms then move, by 2.5 amu^½ Å in mass-weighted distance, and give 1.30 eV to phonons, so the emission peaks at 2.49 eV. Of that relaxation, 0.44 eV is the correction for the cell's size, mostly for the ions' polarisation beyond it. The motion and its forces are only those within the cell. By the forces that set off that motion, the phonons' mean energy is 100 meV, and so the Huang–Rhys factor is 13. That makes the band 0.85 eV wide at half its height in the cold, and 0.86 eV at 300 K. The two states' parabolas cross 1.2 eV up, which is the classical barrier to capture without light. Any error in HSE06's gap passes into these energies. Stiff modes rule the phonons' mean energy, so the Huang–Rhys factor is a lower bound. The hole is taken from its band's edge, though by this method it first traps itself in this crystal, by 0.68 eV, which would lower the zero-phonon line by as much. In our tests in GaN, this method's emission peaks were 0.15 to 0.9 eV too low.", "At a charge of +1 at least one starting structure didn't settle, or rearranged the whole cell, and is left out.", "N₂ and O₂ are taken as no richer than at 1000 K and 1 bar, and all else is at 0 K. With the Fermi level less than 1.14 eV below the conduction-band bottom its energy is below zero, so it would form until it had pushed the Fermi level back.", "The remaining notes are on the crystal's structure and ground state.", "The crystal lies 8 meV per atom above another structure of this formula, a measured one (COD 9005017) in space group P3_221."]}, "run_times": {"this_property": ["Our DFT code, r²SCAN single point (12 atoms, 48 k-points): 7 s on 4 vCPUs (AMD EPYC).", "Our DFT code, HSE06 single point with band energies (12 atoms, 30 k-points, bands at 1 k-point): 33 s on 16 vCPUs (AMD EPYC).", "Our DFT code, r²SCAN single point with band energies (12 atoms, 108 k-points, bands at 4 k-points): 13 s on 4 vCPUs (AMD EPYC).", "Our DFT code, r²SCAN DFPT Γ-point phonons, permittivity and Born charges with their ground state (12 atoms, 48 k-points, further k-points of its own for the field's response): 19 s on 16 vCPUs (AMD EPYC).", "pydefect, finite-size charge corrections, 12 runs: 2 to 3 s each on 4 vCPUs, summing to 28 s.", "Its runs, timed or not, include those on the perfect crystal, and any on an element, but not those behind its hull of competing phases."]}}